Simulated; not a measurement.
{"formula": "Mg3ZnPo4", "space_group": "P-43m", "property": "electric field gradients and quadrupole couplings", "method": {"name": "r²SCAN+rVV10", "program": "dft", "known_error": "In our tests on 74 crystals, 83 quadrupole couplings of various elements lay typically 10% from the measured ones, and within 25% four times in five, though small ones can be far off."}, "notes": ["The gradients are for atoms at rest. Vzz is the tensor's principal value of largest size. A coupling is the size of eQVzz/h, for the isotope's tabulated quadrupole moment Q (Stone, IAEA, INDC(NDS)-0833, 2021).", "Spin–orbit coupling is left out, which can move the gradients at and beside Po. In our tests it moved some heavy elements' by next to nothing, and Bi's in Bi₂Se₃ by over half.", "We haven't compared a gradient at Po with measurement, so the known error doesn't cover it.", "The remaining notes are on the crystal's structure and ground state.", "Nearly all the compounds of Po from which the hull is built are copies of like elements' compounds, so a missing competing phase is likelier than usual.", "The ground state's two gaps alone don't show whether spin–orbit coupling has inverted the bands.", "Without spin–orbit coupling, the gap in r²SCAN+rVV10 of a compound of Pb, Bi or Po can be far wider than the real one, as it is in PbTe and Bi₂Te₃.", "With spin–orbit coupling a gap in r²SCAN+rVV10 is usually too narrow, unless the bands are inverted, so it needn't be nearer the real one than the gap without."], "values": {"sites": {"Mg": {"Vzz_1e21_V_per_m2": 0.26, "asymmetry": 0.0, "Vzz_axis": "along ⟨100⟩", "isotope": "25Mg", "quadrupole_coupling_size_MHz": 1.26, "highest_NQR_line_MHz": 0.377}, "Zn": {"Vzz_1e21_V_per_m2": 0.0}, "Po": {"Vzz_1e21_V_per_m2": 28.0, "asymmetry": 0.0}}}, "structure": {"cell": {"a": 6.544}, "sites": [["Mg", "3c", 0, 0.5, 0.5], ["Zn", "1a", 0, 0, 0], ["Po", "4e", 0.2424, 0.2424, 0.2424]], "relaxed_in": "r²SCAN+rVV10", "starting_structure": "a guess, made by putting other elements into another crystal's structure, with its cell estimated from like compounds, by learned potentials and a fit to DFT's volumes"}, "ground_state": {"method": "r²SCAN+rVV10", "program": "dft", "energy_above_hull_meV_per_atom": 14, "magnetic_order": "none"}, "notes_on_the_results": {"notes": ["Among the atoms of Mg, Vzz lies along 3 different directions."]}, "run_times": {"this_property": ["r²SCAN+rVV10 single point with electric field gradients (8 atoms, 128 k-points): 21 s on 4 vCPUs (Intel Xeon)."]}}